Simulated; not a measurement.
{"formula": "Ti6CrGa2", "space_group": "P-62m", "property": "plasma frequency and Fermi velocity", "method": {"name": "r²SCAN", "program": "The DFT code and BoltzTraP2 26.3.1", "known_error": "In our tests on 28 metals, its plasma frequencies missed the measured ones by 13% in the median and were mostly too high, most of all in the magnets Fe and FeSn, at 1.7 and 2.6 times the measured."}, "notes": ["BoltzTraP2 interpolated the bands from 320 irreducible k-points. The sums over the Fermi surface are at 300 K, without spin–orbit coupling. The plasma frequency is Drude's, unscreened. All electrons are taken to have one mean free path λ, which isn't calculated. Correlations that make electrons heavier are left out.", "These are the figures of the magnetic order that is given, and can change much with that order.", "The remaining notes are on the crystal's structure and ground state.", "r²SCAN puts the magnetic metals Cr, Fe and Co too low in energy beside many of their compounds, so one that has been made can seem unstable, most of all where that element is among its competing phases.", "r²SCAN can give a metal moments that are too large, or that the real one lacks, and can choose the wrong order."], "caution": "The crystal's structure or ground state is in some doubt; see the notes after the results.", "structure": {"cell": {"a": 7.34, "c": 3.177}, "sites": [["Ti", "3f", 0.3874, 0, 0], ["Ti", "3g", 0.7357, 0, 0.5], ["Cr", "1a", 0, 0, 0], ["Ga", "2d", "1/3", "2/3", 0.5]], "relaxed_in": "r²SCAN", "starting_structure": "a calculated one from the Alexandria database"}, "values": {"plasma_frequency_eV": 1.65, "rms_fermi_velocity_1e5_m_per_s": 1.77, "resistivity_times_mean_free_path_1e-16_ohm_m2": 33.9, "lowest_plasma_frequency_eV": 1.21, "highest_plasma_frequency_eV": 2.28, "resistivity_times_mean_free_path_along_best_axis_1e-16_ohm_m2": 18.7, "resistivity_times_mean_free_path_along_worst_axis_1e-16_ohm_m2": 56.9}, "ground_state": {"method": "r²SCAN", "program": "dft", "energy_above_hull_meV_per_atom": 71, "magnetic_order": "antiferromagnetic"}, "notes_on_the_results": {"notes": ["The plasma frequency is 1.21 eV in the ab plane and 2.28 along c, with a root mean square of 1.65. On their own k-mesh, these sums have 0.54 states per eV and atom at the Fermi level.", "The resistivity times λ is 56.9 × 10⁻¹⁶ Ω m² in the ab plane and 18.7 along c, with a harmonic mean of 33.9.", "The remaining notes are on the crystal's structure and ground state.", "In its magnetic order, a distortion shifts atoms by up to 0.01 Å, which is averaged out in the structure that is given."]}, "run_times": {"this_property": ["r²SCAN single point with band energies, 5 runs (18 atoms, 300 k-points, spin-polarised): from 52 s (bands at 54 k-points) to 2.5 min (bands at 320 k-points) on 16 vCPUs (AMD EPYC), summing to 8.2 min.", "BoltzTraP2, band interpolation and Boltzmann transport, 3 runs (18 atoms, 22 bands): from 6 s (130 irreducible k-points) to 15 s (320 irreducible k-points) on 4 vCPUs (AMD EPYC), summing to 32 s.", "Together these used 2.2 vCPU-hours."]}}